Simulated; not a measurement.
{"formula": "Gd3CoAlS7", "space_group": "P6_3", "property": "a calculation that gave no result", "of": {"calculation": "the electrons' response", "settings": {"functional": "hse06"}}, "method": {"name": "the electrons' response in HSE06, for the crystal as relaxed in r²SCAN", "program": "dft"}, "notes": ["The remaining notes are on the crystal's structure and ground state.", "r²SCAN can choose the wrong magnetic order, or give one to a crystal that really has none."], "caution": "The crystal's structure or ground state is in some doubt; see the notes after the results.", "structure": {"cell": {"a": 9.683, "c": 6.156}, "sites": [["Gd", "6c", 0.154, 0.377, 0], ["Co", "2a", 0, 0, 0.3243], ["Al", "2b", "1/3", "2/3", 0.4249], ["S", "2b", "1/3", "2/3", 0.7867], ["S", "6c", 0.0919, 0.5698, 0.2732], ["S", "6c", 0.0998, 0.2334, 0.5886]], "relaxed_in": "r²SCAN", "starting_structure": "a calculated one from the Open Quantum Materials Database"}, "ground_state": {"method": "r²SCAN", "program": "dft", "energy_above_hull_meV_per_atom": 21, "magnetic_order": "ferrimagnetic", "kind_of_order_is_decided_in_this_method": false}, "notes_on_the_results": {"notes": ["The electrons, or their response, did not reach self-consistency.", "The remaining notes are on the crystal's structure and ground state.", "The magnetic order is undecided, since the lowest states are too close to rank with confidence.", "In its magnetic order, a distortion shifts atoms by up to 0.02 Å, which is averaged out in the structure that is given.", "Without a U, the gap in r²SCAN of a compound with moments on an open d shell can be several times too narrow."]}, "run_times": {"this_calculation": ["HSE06 single point (24 atoms, 24 k-points, spin-polarised): 7.2 min on 16 vCPUs (Intel Xeon).", "HSE06 DFPT permittivity and Born charges with their ground state, stopped by an error, 2 runs (24 atoms, 24 k-points, spin-polarised): 36 to 39 min each on 32 vCPUs (AMD EPYC).", "Together these used 42 vCPU-hours."]}}